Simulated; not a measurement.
{"formula": "TlInP2Se6", "space_group": "P-1", "property": "the band gap in LAK, TASK, mTASK or HLE17, semilocal stand-ins for a hybrid", "method": {"name": "a meta-GGA made for gaps, starting from the crystal as relaxed in r²SCAN+rVV10", "program": "VASP 6.6.1", "settings": {"functional": "LAK"}, "run_in": "LAK", "in_general": "Each meta-GGA is self-consistent on the ground state's structure and magnetic order, without spin–orbit coupling. Against measured gaps, our mean signed errors for s–p semiconductors and for insulators over 4.5 eV were: TASK +0.1 and −0.5 eV, mTASK +0.4 and +0.5, LAK −0.2 and −2.4, HLE17 −0.3 and −1.7, and r²SCAN −0.6 and −2.5. All were low for oxides with empty d shells, and TASK averaged −0.7 in oxides and fluorides. VASP gives the levels, and our own scripts find the band edges. Any check in GPAW calls Libxc through a wrapper of our own for LAK and HLE17, and makes some of its PAW files afresh."}, "values": {"band_gap_in_LAK_in_eV": 2.06, "excess_of_the_least_direct_gap_over_the_band_gap_in_LAK_in_eV": 0.08}, "structure": {"cell": {"a": 6.47, "b": 7.585, "c": 12.169, "alpha": 100.61, "beta": 93.65, "gamma": 113.3}, "sites": [["Tl", "2i", 0.185, 0.3244, 0.0385], ["In", "2i", 0.293, 0.0689, 0.5919], ["P", "2i", 0.0689, 0.6562, 0.2958], ["P", "2i", 0.1996, 0.9485, 0.2458], ["Se", "2i", 0.0545, 0.2848, 0.5383], ["Se", "2i", 0.0944, 0.9788, 0.7758], ["Se", "2i", 0.2003, 0.5556, 0.8321], ["Se", "2i", 0.3292, 0.9146, 0.0897], ["Se", "2i", 0.3585, 0.5775, 0.3152], ["Se", "2i", 0.4685, 0.1587, 0.3898]], "relaxed_in": "r²SCAN+rVV10", "starting_structure": "a measured one from the Crystallography Open Database"}, "notes_on_the_results": {"notes": ["Band gap in LAK, by VASP, on the structure that r²SCAN+rVV10 gave: 2.06 eV, indirect, from the zone-boundary point k = (0, 0.5, 0) to a point near k = (0, 0.1, −0.38). The least direct gap is 2.13 eV, at a point near k = (−0.46, 0.36, 0.39). Here k is in the reciprocal axes of the conventional cell.", "Band gap in r²SCAN+rVV10 itself, by our DFT code in the ground state: 1.77 eV, indirect, from a point near k = (0.43, −0.39, 0.52) to a point near k = (0, −0.09, 0.4)."]}, "run_times": {"this_calculation": ["VASP, LAK ground state and band-edge search (20 atoms, 18 k-points): 75 min on 16 vCPUs (AMD EPYC)."]}}